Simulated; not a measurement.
{"formula": "In6Sn8S19", "space_group": "P1", "property": "orbital make-up of the electronic states", "method": {"name": "r²SCAN, with Löwdin's projections of the states", "program": "our DFT code", "known_error": "In our tests on 61 crystals, our DFT code and VASP agreed within 0.05 eV on a centre and 1 point on a share nine times in ten, but another choice of orbitals often changes a share by 10 to 60% of itself, and typically moves a centre by 0.1 eV, or by 0.3 for an early metal's d and 0.7 for a metal's p."}, "notes": ["Our DFT code projects the states on free atoms' orbitals, made orthogonal by Löwdin's method, and our own script averages over energy, so counts and shares are approximate.", "A shell's centre is the mean energy of the middle 80% of its filled states, over all its element's atoms, and its marks are the means around their 10% and 90% points. Its count includes its share of the bonds, so a formally empty shell has one too.", "Energies are from the valence-band top, and states are counted down to −17 eV. A shell may have gaps between its marks, so its centre is a mean and needn't be a level. Weight in a distant band can pull a mark far out, and the centre too.", "The shares of the highest filled and the lowest empty state are means over any states that are degenerate with them. Those within 0.3 eV can differ, since a flatter band nearby can outweigh that state.", "The rest of the states lies in shells that aren't named, such as most elements' outer s, or in no orbital, as between the atoms.", "These states are calculated without spin–orbit coupling, which would split In 5p and Sn 5p."], "structure": {"cell": {"a": 3.847, "b": 14.985, "c": 15.052, "alpha": 62.83, "beta": 83.24, "gamma": 82.57}, "sites": [["In", "1a", 0, 0, 0], ["In", "1a", 0.0483, 0.7154, 0.2246], ["In", "1a", 0.2321, 0.2015, 0.3478], ["In", "1a", 0.2779, 0.7511, 0.7063], ["In", "1a", 0.422, 0.9365, 0.2467], ["In", "1a", 0.6258, 0.7792, 0.9765], ["Sn", "1a", 0.3106, 0.2611, 0.0542], ["Sn", "1a", 0.3547, 0.3155, 0.7573], ["Sn", "1a", 0.4743, 0.6398, 0.4863], ["Sn", "1a", 0.5797, 0.0835, 0.7337], ["Sn", "1a", 0.7076, 0.4021, 0.4761], ["Sn", "1a", 0.7084, 0.4535, 0.1864], ["Sn", "1a", 0.7626, 0.9666, 0.5192], ["Sn", "1a", 0.8076, 0.5136, 0.8762], ["S", "1a", 0.0383, 0.2271, 0.6719], ["S", "1a", 0.0982, 0.9101, 0.8869], ["S", "1a", 0.1364, 0.6632, 0.085], ["S", "1a", 0.1677, 0.3868, 0.3275], ["S", "1a", 0.2154, 0.9433, 0.644], ["S", "1a", 0.2672, 0.4613, 0.0087], ["S", "1a", 0.3108, 0.0074, 0.3828], ["S", "1a", 0.3468, 0.5592, 0.7475], ["S", "1a", 0.4812, 0.1183, 0.8974], ["S", "1a", 0.5229, 0.8603, 0.111], ["S", "1a", 0.5657, 0.5991, 0.3274], ["S", "1a", 0.6939, 0.1511, 0.4776], ["S", "1a", 0.7328, 0.7018, 0.8451], ["S", "1a", 0.7786, 0.2632, 0.2089], ["S", "1a", 0.8265, 0.7804, 0.5764], ["S", "1a", 0.8728, 0.3306, 0.9016], ["S", "1a", 0.9109, 0.0547, 0.1401], ["S", "1a", 0.9484, 0.8056, 0.3358], ["S", "1a", 1.0098, 0.4948, 0.5538]], "relaxed_in": "r²SCAN", "starting_structure": "a calculated one from the Materials Project"}, "values": {"filled_shells": {"In 5s": {"electrons_per_atom": 0.9, "centre_eV": -6.61, "lower_mark_eV": -13.4, "upper_mark_eV": -3.9}, "In 5p": {"electrons_per_atom": 1.5, "centre_eV": null, "lower_mark_eV": null, "upper_mark_eV": -2.3}, "Sn 5s": {"electrons_per_atom": 1.7, "centre_eV": -5.94, "lower_mark_eV": -10.2, "upper_mark_eV": -1.0}, "Sn 5p": {"electrons_per_atom": 1.7, "centre_eV": null, "lower_mark_eV": null, "upper_mark_eV": -1.6}, "S 3p": {"electrons_per_atom": 4.6, "centre_eV": -3.01, "lower_mark_eV": -6.1, "upper_mark_eV": -1.3}}, "shares_within_0.3_eV_of_the_valence_band_top_percent": {"S 3p": 62, "Sn 5s": 24, "Sn 5p": 10, "In 5p": 1, "the rest": 3}, "shares_within_0.3_eV_of_the_conduction_band_bottom_percent": {"S 3p": 47, "Sn 5s": 32, "Sn 5p": 8, "In 5s": 2, "In 5p": 2, "the rest": 9}, "shares_of_the_highest_filled_state_percent": {"S 3p": 62, "Sn 5s": 24, "Sn 5p": 9, "In 5p": 1, "In 5s": 1, "the rest": 3}, "shares_of_the_lowest_empty_state_percent": {"S 3p": 42, "Sn 5s": 29, "Sn 5p": 9, "In 5s": 6, "In 5p": 3, "the rest": 11}}, "ground_state": {"method": "r²SCAN", "program": "our DFT code", "energy_above_hull_meV_per_atom": 22, "magnetic_order": "none"}, "notes_on_the_results": {"notes": ["Part of In 5p lies far down, among the s bands, which pull its lower mark down to −13.6 eV, and can pull its centre too, which comes out at −6.80 eV, so neither is given as a value.", "Part of Sn 5p lies far down, among the s bands, which pull its lower mark down to −13.3 eV, and can pull its centre too, which comes out at −5.03 eV, so neither is given as a value.", "The remaining notes are on the crystal's structure and ground state.", "At its size, the gap in r²SCAN is typically 20 to 40% too narrow, by our tests, and can be under half the real one."]}, "run_times": {"this_property": ["Our DFT code, r²SCAN single point with density of states (33 atoms, 72 k-points, 375-point k-mesh for the density of states): 11 min on 16 vCPUs (AMD EPYC)."]}}